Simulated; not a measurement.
{"formula": "Sr3Au3Ga", "space_group": "C2/m", "property": "electric field gradients and quadrupole couplings", "method": {"name": "r²SCAN", "program": "dft", "known_error": "These runs use's own PAW data, which differ from the ground state's."}, "notes": ["The gradients are for atoms at rest. Vzz is the tensor's principal value of largest size. A coupling is the size of eQVzz/h, for the isotope's tabulated quadrupole moment Q (Stone, IAEA, INDC(NDS)-0833, 2021). A site's number counts its element's sites in the structure's order.", "Spin–orbit coupling is left out, which can move the gradients at and beside Au. In our tests it moved some heavy elements' by next to nothing, and Bi's in Bi₂Se₃ by over half."], "caution": "Some of these results are doubtful; see the notes after them.", "structure": {"cell": {"a": 11.622, "b": 4.458, "c": 15.711, "beta": 109.99}, "sites": [["Sr", "4i", 0.0285, 0, 0.3881], ["Sr", "4i", 0.103, 0, 0.9215], ["Sr", "4i", 0.2451, 0, 0.2336], ["Au", "4i", 0.3569, 0, 0.4544], ["Au", "4i", 0.388, 0, 0.9214], ["Au", "4i", 0.4608, 0, 0.7602], ["Ga", "4i", 0.2583, 0, 0.5968]], "relaxed_in": "r²SCAN", "starting_structure": "a calculated one from the Alexandria database"}, "values": {"sites": {"Sr1": {"Vzz_1e21_V_per_m2": 3.06, "asymmetry": 0.65, "isotope": "87Sr", "quadrupole_coupling_size_MHz": 22.6, "highest_NQR_line_MHz": 3.63}, "Sr2": {"Vzz_1e21_V_per_m2": -2.06, "asymmetry": 0.63, "isotope": "87Sr", "quadrupole_coupling_size_MHz": 15.2, "highest_NQR_line_MHz": 2.45}, "Sr3": {"Vzz_1e21_V_per_m2": -2.04, "asymmetry": 0.27, "isotope": "87Sr", "quadrupole_coupling_size_MHz": 15.0, "highest_NQR_line_MHz": 2.49}, "Au1": {"Vzz_1e21_V_per_m2": -12.8, "asymmetry": 0.77, "Vzz_axis": "along b", "isotope": "197Au", "quadrupole_coupling_size_MHz": 169, "highest_NQR_line_MHz": 92.6}, "Au2": {"Vzz_1e21_V_per_m2": 14.8, "asymmetry": 0.44, "Vzz_axis": "along b", "isotope": "197Au", "quadrupole_coupling_size_MHz": 196, "highest_NQR_line_MHz": 101}, "Au3": {"Vzz_1e21_V_per_m2": -21.1, "asymmetry": 0.65, "Vzz_axis": "towards a neighbouring Ga", "isotope": "197Au", "quadrupole_coupling_size_MHz": 279, "highest_NQR_line_MHz": 149}, "Ga": {"Vzz_1e21_V_per_m2": 5.93, "asymmetry": 0.24, "isotope": "69Ga", "quadrupole_coupling_size_MHz": 24.5, "highest_NQR_line_MHz": 12.4}}}, "ground_state": {"method": "r²SCAN", "program": "dft", "energy_above_hull_meV_per_atom": 33, "magnetic_order": "none"}, "notes_on_the_results": {"notes": ["By Löwdin's projections in the DFT code, Au1's d orbitals hold 9.61 electrons, and dxy + dx²−y² − (dxz + dyz)/2 − dz² is +0.04, with z along the axis of Vzz; Au2's d orbitals hold 9.71 electrons, and dxy + dx²−y² − (dxz + dyz)/2 − dz² is 0.00, with z along the axis of Vzz; Au3's d orbitals hold 9.69 electrons, and dxy + dx²−y² − (dxz + dyz)/2 − dz² is +0.02, with z along the axis of Vzz. These counts move charge from anions to cations, so they compare only between sites with like neighbours, and to about 0.03 electron. A positive imbalance makes Vzz more positive, but uneven p orbitals, which aren't counted, often outweigh it.", "The gradient at Au1, Au2 and Au3 is less sure than the known error says. Those of linear gold(I) were 11 to 38% too small, and those of square-planar gold(III) up to 1.9 mm/s off, most of all where the measured one is near zero.", "At Sr1, Sr2, Sr3 and Ga, a coarser mesh of k-points may change the gradient by up to a quarter, or by 0.04 × 10²¹ V/m² where it is small."]}, "run_times": {"this_property": ["r²SCAN single point with electric field gradients (14 atoms, 540 k-points): 68 s on 16 vCPUs (Intel Xeon).", "r²SCAN single point with electric field gradients on a coarser k-mesh as a check (14 atoms, 288 k-points): 2.2 min on 4 vCPUs (Intel Xeon).", "r²SCAN single point (14 atoms, 288 k-points): 38 s on 16 vCPUs (Intel Xeon).", "Together these used 37 vCPU-minutes."]}}